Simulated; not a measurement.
{"formula": "NbPtAuZn", "space_group": "P4mm", "property": "electric field gradients and quadrupole couplings", "method": {"name": "r²SCAN", "program": "our DFT code", "known_error": "In our tests on 74 crystals, 83 quadrupole couplings of various elements lay typically 10% from the measured ones, and within 25% four times in five, though small ones can be far off."}, "notes": ["The gradients are for atoms at rest. Vzz is the tensor's principal value of largest size. A coupling is the size of eQVzz/h, for the isotope's tabulated quadrupole moment Q (Stone, IAEA, INDC(NDS)-0833, 2021). The gradients are calculated with harder PAW data than usual, which can change the gradients at elements other than Au by about a tenth.", "Spin–orbit coupling is left out, which can move the gradients at and beside Pt and Au. In our tests it moved some heavy elements' by next to nothing, and Bi's in Bi₂Se₃ by over half.", "The gradient at Pt is what is left of large parts that cancel. In our repeats of gradients over 0.3 × 10²¹ V/m² that passed our other checks, our DFT code's and VASP's sizes differed by over a quarter at 3 of 36 sites of Pd and 12 of 55 of Pt."], "caution": "Some of these results are doubtful; see the notes after them.", "values": {"sites": {"Nb": {"Vzz_1e21_V_per_m2": 0.83, "asymmetry": 0.0, "isotope": "93Nb", "quadrupole_coupling_size_MHz": 6.43, "highest_NQR_line_MHz": 1.07}, "Zn": {"Vzz_1e21_V_per_m2": -0.02}}}, "structure": {"cell": {"a": 2.878, "c": 7.645}, "sites": [["Nb", "1a", 0, 0, 0], ["Pt", "1b", 0.5, 0.5, 0.254], ["Au", "1b", 0.5, 0.5, 0.7258], ["Zn", "1a", 0, 0, 0.4808]], "relaxed_in": "r²SCAN", "starting_structure": "a calculated one from the Alexandria database"}, "ground_state": {"method": "r²SCAN", "program": "our DFT code", "energy_above_hull_meV_per_atom": 31, "magnetic_order": "none"}, "notes_on_the_results": {"notes": ["At Au, a coarser mesh of k-points changes the gradient by 9%.", "By Löwdin's projections, Au's d orbitals hold 9.66 electrons, and dxy + dx²−y² − (dxz + dyz)/2 − dz² is +0.02, with z along the axis of Vzz. These counts move charge from anions to cations, so they compare only between sites with like neighbours, and to about 0.03 electron. A positive imbalance makes Vzz more positive, but uneven p orbitals, which aren't counted, often outweigh it.", "At Nb, Pt and Zn, a coarser mesh of k-points may change the gradient by up to a quarter, or by 0.04 × 10²¹ V/m² where it is small.", "At Zn the asymmetry comes out as 0.00, and 67Zn's coupling and highest NQR line as 0.07 and 0.021 MHz. Only Vzz is given as a value, and it shows only that the gradient is near zero, since in a metal so small a one may be mostly the k-mesh's noise."]}, "run_times": {"this_property": ["Our DFT code, r²SCAN single point with electric field gradients (4 atoms, 15,680 k-points, 800 eV cutoff): 64 s on 16 vCPUs (AMD EPYC).", "Our DFT code, r²SCAN single point with electric field gradients (4 atoms, 6,174 k-points, 800 eV cutoff): 1.9 min on 4 vCPUs (AMD EPYC).", "Our DFT code, r²SCAN single point (4 atoms, 3,072 k-points): 33 s on 4 vCPUs (AMD EPYC).", "Together these used 27 vCPU-minutes."]}}